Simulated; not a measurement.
{"formula": "Cd6RhO8", "space_group": "Fm-3m", "property": "orbital make-up of the electronic states", "method": {"name": "r²SCAN, with Löwdin's projections of the states", "program": "our DFT code", "known_error": "In our tests on 61 crystals, our DFT code and VASP agreed within 0.05 eV on a centre and 1 point on a share nine times in ten, but another choice of orbitals often changes a share by 10 to 60% of itself, and typically moves a centre by 0.1 eV, or by 0.3 for an early metal's d and 0.7 for a metal's p."}, "notes": ["Our DFT code projects the states on free atoms' orbitals, made orthogonal by Löwdin's method, and our own script averages over energy, so counts and shares are approximate.", "A shell's centre is the mean energy of the middle 80% of its filled states, over all its element's atoms, and its marks are the means around their 10% and 90% points. Its count includes its share of the bonds, so a formally empty shell has one too.", "What a shell has below the lowest energy that is counted, as in the 2s bands of N, O and F, is left out, so its count can be short.", "In our tests against measurement (in arXiv:1505.05245 and arXiv:2007.11150), r²SCAN put the d states of Zn and Cd 1.6 to 3.2 eV too high.", "Energies are from the Fermi level, and states are counted down to −12 eV, or −17 for Cd 4d. A shell may have gaps between its marks, so its centre is a mean and needn't be a level. Weight in a distant band can pull a mark far out, and the centre too.", "Densities of states are of both spins, and are converged to about 5%, except beside narrow peaks and in dips. Those at the Fermi level are averaged over about 0.1 eV, so beside a steep edge they take in its tail.", "The rest of the states lies in shells that aren't named, such as most elements' outer s, or in no orbital, as between the atoms. Most metals' empty p shells aren't projected on, so their neighbours' counts and shares take in part of that weight.", "The remaining notes are on the crystal's structure and ground state.", "Without a U, r²SCAN can turn an insulating oxide or halide with moments into a metal.", "r²SCAN can give a metal moments that are too large, or that the real one lacks, and can choose the wrong order."], "caution": "The crystal's structure or ground state is in some doubt; see the notes after the results.", "values": {"filled_shells": {"Cd 4d": {"electrons_per_atom": 9.9, "centre_eV": -7.44, "lower_mark_eV": -8.0, "upper_mark_eV": -5.9}, "Rh 4d": {"electrons_per_atom": 7.0, "centre_eV": -2.96, "lower_mark_eV": -5.8, "upper_mark_eV": -0.3}, "O 2p": {"electrons_per_atom": 5.2, "centre_eV": -3.08, "lower_mark_eV": -6.5, "upper_mark_eV": -1.1}}, "states_at_the_fermi_level_per_eV_per_atom": 0.22, "mean_states_per_eV_per_atom_in_ranges_from_the_fermi_level": {"−1.5 to 0 eV": 0.47, "−0.3 to 0 eV": 0.35, "0 to 0.3 eV": 0.2, "0 to 1.5 eV": 0.055}, "shares_at_the_fermi_level_percent": {"Rh 4d": 53, "O 2p": 40, "Cd 4d": 3, "the rest": 5}, "states_at_the_fermi_level_per_eV_per_atom_of_its_element": {"Cd 4d": 0.014, "Rh 4d": 1.73, "O 2p": 0.16}}, "structure": {"cell": {"a": 9.31}, "sites": [["Cd", "24d", 0, 0.25, 0.25], ["Rh", "4a", 0, 0, 0], ["O", "8c", 0.25, 0.25, 0.25], ["O", "24e", 0.2165, 0, 0]], "relaxed_in": "r²SCAN", "starting_structure": "a calculated one from the Open Quantum Materials Database"}, "ground_state": {"method": "r²SCAN", "program": "our DFT code", "energy_above_hull_meV_per_atom": 30, "magnetic_order": "ferromagnetic"}, "notes_on_the_results": {"notes": ["Within 1.5 eV of the Fermi level the density of states, per eV and atom and averaged over about 0.1 eV, is highest (0.66) at −1.10 eV. Within 1.5 eV of the Fermi level it is lowest (0.008) at +0.55 eV.", "The remaining notes are on the crystal's structure and ground state.", "A distortion to a lower symmetry shifts atoms by up to 0.03 Å, which is averaged out in the structure that is given.", "The ground state leaves out spin–orbit coupling, which is strong on Rh, and can change or remove the moments, and with them the order and any gap."]}, "run_times": {"this_property": ["Our DFT code, r²SCAN single point with density of states (15 atoms, 8×8×8 k-mesh, 14×14×14 k-mesh for the density of states, spin-polarised): 1.7 min on 16 vCPUs (Intel Xeon)."]}}